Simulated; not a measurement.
{"formula": "Fe3Al2Si3O12", "space_group": "Cc", "property": "a calculation that gave no result", "of": {"calculation": "the phonons' Boltzmann equation", "settings": {"functional": "r2SCAN+U", "temperature": 300, "grain": 100}}, "method": {"name": "the phonons' Boltzmann equation, for the crystal as relaxed in r²SCAN+U (U = 2.5 eV on Fe)", "program": "dft"}, "notes": ["Those differ slightly, which adds to the error of any difference between the runs, and can by itself fail a check.", "The remaining notes are on the crystal's structure and ground state.", "The measured crystal that matches it was made under high pressure, and may be only metastable at normal pressure.", "In our tests on oxides, the gap in r²SCAN with a U missed measured ones by 0.5 eV on average, and was about as often too wide as too narrow.", "r²SCAN+U can choose the wrong magnetic order, or give one to a crystal that really has none.", "With a U, an order of the d orbitals can distort a crystal far more than it really does."], "caution": "The crystal's structure or ground state is in some doubt; see the notes after the results.", "structure": {"cell": {"a": 16.314, "b": 11.537, "c": 11.535, "beta": 134.99}, "sites": [["Fe", "4a", 0, 0.0018, 0], ["Fe", "4a", 0.0002, 0.4979, 0.2502], ["Fe", "4a", 0.123, 0.2524, 0.2493], ["Fe", "4a", 0.2464, 0.375, 0.6198], ["Fe", "4a", 0.2509, 0.1249, 0.125], ["Fe", "4a", 0.3731, 0.2479, 0.9995], ["Al", "4a", 0.2479, 0.0009, 0.373], ["Al", "4a", 0.2488, 0.4985, 0.8726], ["Al", "4a", 0.4965, 0.2512, 0.8723], ["Al", "4a", 0.499, 0.2497, 0.3744], ["Si", "4a", 0.123, 0.2495, 0.7472], ["Si", "4a", 0.2474, 0.125, 0.6235], ["Si", "4a", 0.2483, 0.375, 0.1239], ["Si", "4a", 0.373, 0.2504, 0.4973], ["Si", "4a", 0.4971, 0.0003, 0.9971], ["Si", "4a", 0.4969, 0.4997, 0.2469], ["O", "4a", 0.0324, 0.1994, 0.5598], ["O", "4a", 0.0327, 0.2982, 0.7548], ["O", "4a", 0.0447, 0.4024, 0.453], ["O", "4a", 0.0464, 0.0972, 0.8874], ["O", "4a", 0.0947, 0.0486, 0.2544], ["O", "4a", 0.0952, 0.4531, 0.1863], ["O", "4a", 0.1502, 0.2163, 0.4777], ["O", "4a", 0.1505, 0.2855, 0.076], ["O", "4a", 0.1983, 0.0338, 0.6712], ["O", "4a", 0.2003, 0.4657, 0.9779], ["O", "4a", 0.2125, 0.3471, 0.7864], ["O", "4a", 0.2144, 0.1526, 0.8874], ["O", "4a", 0.2813, 0.3477, 0.4532], ["O", "4a", 0.2829, 0.1527, 0.3581], ["O", "4a", 0.296, 0.0347, 0.5741], ["O", "4a", 0.2984, 0.4656, 0.2707], ["O", "4a", 0.3449, 0.2151, 0.7704], ["O", "4a", 0.3453, 0.2831, 0.173], ["O", "4a", 0.4001, 0.0489, 0.9914], ["O", "4a", 0.4002, 0.4488, 0.0601], ["O", "4a", 0.4467, 0.4026, 0.7862], ["O", "4a", 0.4489, 0.0975, 0.3583], ["O", "4a", 0.4637, 0.2025, 0.686], ["O", "4a", 0.4643, 0.2995, 0.4918]], "relaxed_in": "r²SCAN+U (U = 2.5 eV on Fe)", "starting_structure": "a measured one from the Crystallography Open Database"}, "ground_state": {"method": "r²SCAN+U", "program": "dft", "energy_above_hull_meV_per_atom": 0, "magnetic_order": "ferrimagnetic", "kind_of_order_is_decided_in_this_method": false}, "notes_on_the_results": {"notes": ["It was stopped before it finished.", "The remaining notes are on the crystal's structure and ground state.", "The crystal's structure is within 0.1 Å of space group Ia-3d.", "The crystal's relaxation began in space group Ia-3d with 80 atoms in the primitive cell, and didn't keep that symmetry.", "The magnetic order is undecided, since the lowest states are too close to rank with confidence. Its opposed Fe moments are equal, as in an antiferromagnet, and it counts as ferrimagnetic only because no symmetry relates their sites."]}, "run_times": {"this_calculation": ["PBEsol+U single point, 2 runs (80 atoms, 16 k-points, spin-polarised): 91 s to 2.3 min each on 4 vCPUs.", "Drawing of randomly displaced supercells: 54 s on 4 vCPUs (Intel Xeon).", "r²SCAN+U single point, 2 runs (spin-polarised): 10 min (240 atoms, 4 k-points) and 23 min (400 atoms, 2 k-points) on 16 vCPUs (AMD EPYC).", "r²SCAN+U single point (400 atoms, 2 k-points, spin-polarised): 14 min on 32 vCPUs (AMD EPYC).", "PBEsol+U search for the lowest filling of the orbitals (80 atoms, 4 k-points, spin-polarised, light settings): 3.9 min on 4 vCPUs (AMD EPYC 9R45).", "r²SCAN+U single point, 101 runs (spin-polarised): from 2.2 min (240 atoms, 2 k-points) to 51 min (400 atoms, 4 k-points) on 16 vCPUs (AMD EPYC), summing to 30 h.", "r²SCAN+U single point, 16 runs (spin-polarised): from 9.1 min (400 atoms, 2 k-points) to 34 min (400 atoms, 4 k-points) on 32 vCPUs, summing to 4.8 h.", "PBEsol+U relaxation (80 atoms, 16 k-points, spin-polarised, 7 steps): 4.5 min on 4 vCPUs (AMD EPYC).", "PBEsol+U relaxation (80 atoms, 60 k-points, spin-polarised, 2 steps): 3.1 min on 16 vCPUs (AMD EPYC).", "PBEsol+U single point with band energies (80 atoms, 60 k-points, bands at 57 k-points, spin-polarised): 9 s on one H100 GPU.", "PBEsol+U single point with band energies (80 atoms, 60 k-points, bands at 70 k-points, spin-polarised): 5.6 min on 16 vCPUs (AMD EPYC).", "PBEsol+U DFPT permittivity and Born charges with their ground state (80 atoms, 16 k-points, 16-point k-mesh for the field's response in a reduced basis, spin-polarised): 17 min on 32 vCPUs (AMD EPYC).", "r²SCAN+U single point, with its SCF unconverged, 9 runs (spin-polarised): from 33 min (240 atoms, 2 k-points) to 97 min (240 atoms, 4 k-points) on 16 vCPUs (AMD EPYC), summing to 9.5 h.", "r²SCAN+U single point, with its SCF unconverged, 3 runs (spin-polarised): from 74 min (320 atoms, 4 k-points) to 84 min (400 atoms, 2 k-points) on 32 vCPUs (AMD EPYC), summing to 4.0 h.", "r²SCAN+U single point, 2 runs (240 atoms, 2 k-points, spin-polarised): 32 to 76 min each on 32 vCPUs.", "r²SCAN+U single point, out of memory, 2 runs (spin-polarised): 33 s (320 atoms, 4 k-points) and 37 s (400 atoms, 2 k-points) on 32 vCPUs (AMD EPYC).", "Together these used 996 vCPU-hours and 9 s of an H100."]}}